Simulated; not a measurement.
{"formula": "Sr3CaGa", "space_group": "P4_2/mnm", "property": "electric field gradients and quadrupole couplings", "method": {"name": "r²SCAN", "program": "dft", "known_error": "These runs use the DFT code's usual PAW data, as the ground state did."}, "notes": ["The gradients are for atoms at rest. Vzz is the tensor's principal value of largest size. A coupling is the size of eQVzz/h, for the isotope's tabulated quadrupole moment Q (Stone, IAEA, INDC(NDS)-0833, 2021). A site's number counts its element's sites in the structure's order."], "caution": "Some of these results are doubtful; see the notes after them.", "structure": {"cell": {"a": 13.34, "c": 4.857}, "sites": [["Sr", "4f", 0.1067, 0.1067, 0], ["Sr", "8i", 0.1786, 0.4906, 0], ["Ca", "4g", 0.1847, 0.8153, 0], ["Ga", "4f", 0.4312, 0.4312, 0]], "relaxed_in": "r²SCAN", "starting_structure": "a calculated one from the Alexandria database"}, "values": {"sites": {"Sr1": {"Vzz_1e21_V_per_m2": 1.99, "asymmetry": 0.03, "isotope": "87Sr", "quadrupole_coupling_size_MHz": 14.7, "highest_NQR_line_MHz": 2.45}, "Sr2": {"Vzz_1e21_V_per_m2": -2.46, "asymmetry": 0.7, "isotope": "87Sr", "quadrupole_coupling_size_MHz": 18.1, "highest_NQR_line_MHz": 2.9}, "Ca": {"Vzz_1e21_V_per_m2": 1.88, "asymmetry": 0.93, "isotope": "43Ca", "quadrupole_coupling_size_MHz": 1.86, "highest_NQR_line_MHz": 0.361}, "Ga": {"Vzz_1e21_V_per_m2": 3.35, "asymmetry": 0.58, "Vzz_axis": "at right angles to c", "isotope": "69Ga", "quadrupole_coupling_size_MHz": 13.8, "highest_NQR_line_MHz": 7.3}}}, "ground_state": {"method": "r²SCAN", "program": "dft", "energy_above_hull_meV_per_atom": null, "magnetic_order": "ferrimagnetic", "kind_of_order_is_decided_in_this_method": false}, "notes_on_the_results": {"notes": ["At Sr1, Sr2 and Ca, a coarser mesh of k-points may change the gradient by up to a quarter, or by 0.04 × 10²¹ V/m² where it is small.", "The gradients are those of the magnetic state, whose order, uneven filling of the orbitals or slight distortion can give a site a gradient or an asymmetry that the structure's symmetry forbids. Where it makes a site's atoms differ, the largest is given. Vzz runs from +3.21 to +3.35 at Ga, from +1.79 to +1.99 at Sr1, from −2.46 to +2.37 at Sr2 and from −1.72 to +1.88 at Ca. An NQR line leaves out the hyperfine field of that order, which would split it.", "Where the asymmetry is near 1, Vzz's sign and axis say little.", "The remaining notes are on the crystal's structure and ground state.", "The magnetic order is undecided, since the lowest states are too close to rank with confidence. DFT often gives a metal weak moments that the real one lacks, so this one's may not be real.", "In its magnetic order, a distortion strains the crystal by up to 0.3% and shifts atoms by up to 0.04 Å, which is averaged out in the structure that is given.", "We don't give the energy above the hull, which is in doubt."]}, "run_times": {"this_property": ["r²SCAN single point with electric field gradients (20 atoms, 224 k-points, spin-polarised): 17 min on 16 vCPUs (Intel Xeon).", "r²SCAN single point with electric field gradients on a coarser k-mesh as a check (20 atoms, 108 k-points, spin-polarised): 3.0 min on 16 vCPUs (Intel Xeon).", "Together these used 5.3 vCPU-hours."]}}